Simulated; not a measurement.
{"formula": "MgCoIO6", "space_group": "P312", "property": "effective masses", "method": {"name": "r²SCAN without spin–orbit coupling or phonons, as the bare bands' conductivity masses, averaged over each edge's carriers at 300 K", "program": "The DFT code and BoltzTraP2 26.3.1"}, "notes": ["A carrier's mass is the harmonic mean over directions.", "The distance to the next band is the least at one k-point, among the states within 0.1 eV of the edge.", "Coordinates of k are in the reciprocal axes of the conventional cell.", "The remaining notes are on the crystal's structure and ground state.", "The gap in r²SCAN is typically 20 to 30% too narrow, by our tests."], "caution": "Some of these results are doubtful; see the notes after them.", "values": {"electron_mass_mₑ": 1.9, "electron_masses_by_direction_mₑ": {"in the ab plane": 1.9, "along c": 1.9}, "electron_density_of_states_mass_mₑ": 3.3, "effective_density_of_conduction_states_at_300_K_per_cm3": 1.5e+20, "conduction_bottom_at": "near k = (0.67, −0.33, 0.37)", "distance_to_the_next_conduction_band_eV": 0.32, "hole_mass_mₑ": 4.4, "hole_masses_by_direction_mₑ": {"in the ab plane": 5.6, "along c": 3.2}, "hole_density_of_states_mass_mₑ": 7.7, "effective_density_of_valence_states_at_300_K_per_cm3": 5.3e+20, "valence_top_at": "near k = (0.33, 0.33, 0.35)", "distance_to_the_next_valence_band_eV": 0.14}, "structure": {"cell": {"a": 4.905, "c": 4.544}, "sites": [["Mg", "1a", 0, 0, 0], ["Co", "1d", "1/3", "2/3", 0.5], ["I", "1f", "2/3", "1/3", 0.5], ["O", "6l", 0.3566, 0.0005, 0.7282]], "relaxed_in": "r²SCAN", "starting_structure": "a calculated one, made by putting other elements into a structure from the Materials Project or the Crystallography Open Database and relaxing it with the learned potential PET-OMat"}, "ground_state": {"method": "r²SCAN", "program": "dft", "energy_above_hull_meV_per_atom": 0, "magnetic_order": "none"}, "notes_on_the_results": {"notes": ["HSE06 puts the conduction bottom at Γ, so the electrons' masses may differ from these.", "The gap of these bands, 2.13 eV, is well under HSE06's with spin–orbit coupling, 3.88, but HSE06 can overstate the gaps of such compounds, so either may be the nearer."], "on_the_method": {"known_error": "We have no test on bands as narrow as its holes', whose masses depend strongly on the functional, and whose real carriers often hop as small polarons."}}, "run_times": {"this_property": ["r²SCAN single point with band energies, 3 runs (9 atoms, 5×5×5 k-mesh): from 7 s (bands at 40 k-points) to 13 s (bands at 88 k-points) on 4 vCPUs, summing to 28 s.", "r²SCAN single point with band energies, 3 runs (9 atoms, 5×5×5 k-mesh): from 6 s to 18 s (both of those: bands at 320 k-points) on 16 vCPUs, summing to 33 s.", "BoltzTraP2, band interpolation and Boltzmann transport (9 atoms, 6 bands, 378 irreducible k-points): 12 s on 4 vCPUs (AMD EPYC).", "Together these used 11 vCPU-minutes."]}}